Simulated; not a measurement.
{"formula": "C14H11DyN2O11", "space_group": "P-1", "property": "effective masses", "method": {"name": "r²SCAN+rVV10 without spin–orbit coupling or phonons, as the bare bands' conductivity masses, averaged over each edge's carriers at 300 K", "program": "Our DFT code and BoltzTraP2 26.3.1"}, "notes": ["A carrier's mass is the harmonic mean over directions.", "The distance to the next band is the least at one k-point, among the states within 0.1 eV of the edge.", "A density-of-states mass gives the effective density of states at 300 K, and can lie under the conductivity mass where a band isn't parabolic.", "Real 4f levels, which are left out, can lie within the gap, and then take the place of a band edge.", "Values are capped at 50 mₑ. A heavier mass is only rough, and the interpolation's noise can make it far too light.", "Coordinates of k are in the reciprocal axes of the conventional cell.", "The remaining notes are on the crystal's structure and ground state.", "Dy is calculated as trivalent, with its 4f electrons held in the core, so their moment and levels are left out. Its PAW file is pslibrary's, regenerated with an added f projector that was set by agreement with VASP.", "The gap in r²SCAN+rVV10 is usually too narrow, but the 4f levels that are left out, above all Pr's and Tb's, can really lie inside a wide gap, and make the real one narrower still."], "caution": "Some of these results are doubtful; see the notes after them.", "values": {"electron_mass_mₑ": 5.7, "electron_masses_by_direction_mₑ": {"at 22° from the normal to the ab plane": 3.2, "at 25° from [111]": 7.4, "at 17° from the normal to the bc plane": 12}, "electron_density_of_states_mass_mₑ": 5.5, "effective_density_of_conduction_states_at_300_K_per_cm3": 3.3e+20, "conduction_bottom_at": "zone-boundary point k = (0, 0, 0.5)", "distance_to_the_next_conduction_band_eV": 0.14, "hole_mass_mₑ": 45, "hole_masses_by_direction_mₑ": {"at 12° from the normal to the ac plane": 27, "at 13° from the normal to the bc plane": 42, "at 17° from c": "over 50"}, "hole_density_of_states_mass_mₑ": 16, "effective_density_of_valence_states_at_300_K_per_cm3": 1.6e+21, "valence_top_at": "zone-boundary point k = (0.5, 0.5, 0.5)", "distance_to_the_next_valence_band_eV": 0.02}, "structure": {"cell": {"a": 9.124, "b": 9.067, "c": 9.133, "alpha": 87.92, "beta": 86.56, "gamma": 86.32}, "sites": [["N", "2i", 0.1236, 0.3664, 0.2707], ["N", "2i", 0.1685, 0.6238, 0.1493], ["H", "2i", 0.023, 0.9403, 0.5872], ["H", "2i", 0.1033, 0.038, 0.8142], ["H", "2i", 0.1561, 0.9898, 0.0784], ["H", "2i", 0.25, 0.8029, 0.6745], ["H", "2i", 0.3019, 0.1937, 0.9459], ["H", "2i", 0.3289, 0.4874, 0.4639], ["H", "2i", 0.3969, 0.1234, 0.0628], ["H", "2i", 0.4081, 0.18, 0.6705], ["H", "2i", 0.3959, 0.6357, 0.4027], ["H", "2i", 0.3907, 0.8996, 0.4367], ["H", "2i", 0.5068, 0.8056, 0.5334], ["Dy", "2i", 0.3686, 0.4175, 0.1492], ["C", "2i", -0.0013, 0.5511, 0.7595], ["C", "2i", 0.0182, 0.8321, 0.6399], ["C", "2i", 0.0252, 0.1324, 0.8263], ["C", "2i", 0.0309, 0.6054, 0.2018], ["C", "2i", 0.0689, 0.271, 0.7785], ["C", "2i", 0.1162, 0.8837, 0.1143], ["C", "2i", 0.1153, 0.2304, 0.3297], ["C", "2i", 0.1363, 0.6137, 0.7494], ["C", "2i", 0.144, 0.7549, 0.6856], ["C", "2i", 0.2103, 0.7576, 0.1063], ["C", "2i", 0.2137, 0.2777, 0.6952], ["C", "2i", 0.2598, 0.1511, 0.3653], ["C", "2i", 0.2724, 0.5463, 0.8166], ["C", "2i", 0.3647, 0.7642, 0.0397], ["O", "2i", 0.2323, 0.3631, 0.5905], ["O", "2i", 0.2547, 0.4536, 0.9211], ["O", "2i", 0.2553, 0.03, 0.4336], ["O", "2i", 0.3062, 0.1861, 0.052], ["O", "2i", 0.3138, 0.1783, 0.7401], ["O", "2i", 0.3576, 0.5429, 0.375], ["O", "2i", 0.3754, 0.217, 0.3254], ["O", "2i", 0.3926, 0.5945, 0.7688], ["O", "2i", 0.4001, 0.8789, 0.9743], ["O", "2i", 0.4475, 0.6442, 0.0525], ["O", "2i", 0.4622, 0.8117, 0.4371]], "relaxed_in": "r²SCAN+rVV10", "starting_structure": "a measured one from the Crystallography Open Database"}, "ground_state": {"method": "r²SCAN+rVV10", "program": "our DFT code", "energy_above_hull_meV_per_atom": 159, "magnetic_order_without_4f_moments": "none"}, "notes_on_the_results": {"notes": ["Holes, whose edge lies at the zone-boundary point k = (0.5, 0.5, 0.5): 26.6 mₑ at 12° from the normal to the ac plane, 42.5 at 13° from the normal to the bc plane and 170 at 17° from c, with a harmonic mean of 44.8. Their density-of-states mass, with all bands and valleys, is 15.8 mₑ. At the edge's own wavevector, the next band lies 0.08 eV lower. Among the states within 0.1 eV of the edge, that vertical distance falls to about 0.02 eV.", "HSE06 puts the valence top at zone-boundary point k = (0, 0.5, 0.5), so the holes' masses may differ from these.", "The remaining notes are on the crystal's structure and ground state.", "Its volume ends 5% smaller than in the measured structure from which it began. The calculation leaves out thermal and zero-point expansion."], "on_the_method": {"known_error": "We have no test on bands as narrow as its electrons' and holes', whose masses depend strongly on the functional, and whose real carriers often hop as small polarons."}}, "run_times": {"this_property": ["Our DFT code, r²SCAN+rVV10 single point with band energies, 6 runs (78 atoms, 16 k-points): from 12 s (bands at 1 k-point) to 99 s (bands at 320 k-points) on 16 vCPUs (AMD EPYC), summing to 5.6 min.", "BoltzTraP2, band interpolation and Boltzmann transport (78 atoms, 12 bands, 367 irreducible k-points): 7 s on 4 vCPUs (AMD EPYC).", "Together these used 90 vCPU-minutes."]}}